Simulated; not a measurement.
{"series": "Binding of Cl⁻, to give Ti(III) with n × chloride, at a net charge of +3 − n", "what_changes": "the number of ligands, n", "about": "These values are gathered from the members' own records, and the series may have further members that aren't given here. A pair of members is compared in the methods that have both. The methods disagree on it if two put it in opposite orders, each by more than any stated margin, and it's otherwise too close to tell if one is within that margin. Signs are counted likewise. A percentage is null where the mean size is within the margin. Agreement between methods doesn't show that they're right.", "quantities": [{"quantity": "log₁₀ K of binding, with 12 outer waters", "methods_and_checks": ["Single points in def2-TZVPD and SMD water, with any CCSD(T) in a local approximation (DLPNO) and near its basis limit, on B3LYP-D4's structures and vibrations of the lowest forms that a learned potential proposed, at 25 °C. Any CCSD(T) has ωB97M-V's outer waters. All methods share their arrangements, which scatter by about 6 kJ/mol a solute, so small differences between members may be chance. Against 553 binding constants that were measured, or follow from measured constants, ωB97M-V's values with 12 outer waters were 2.5 powers of ten off on average (50% of their mean size), with a mean error of +1.8. The other methods' average misses were: PBE0-D3(BJ) 3.3, r²SCAN-D4 2.9, CCSD(T) 2.5 (on 131). Between like-charged cases that differ only in the ion or the ligand, the 2741 changes were off by 67% of their measured mean size, and 92% of the 1754 of a power of ten or more had the right sign. Within one oxidation state, the 2708 changes were off by 67% of their measured mean size, and 92% of the 1736 of a power of ten or more had the right sign. The check of ωB97M-V, whose marks were 2 powers of ten, 50% and 85%, was missed."], "members": [{"member": "n = 1", "note": "[Ti(H₂O)₆]³⁺ + Cl⁻ ⇌ [TiCl(H₂O)₅]²⁺ + H₂O.", "ωB97M-V": -1.9, "PBE0-D3(BJ)": -3.2, "r²SCAN-D4": -3.0}, {"member": "n = 2", "note": "[TiCl(H₂O)₅]²⁺ + Cl⁻ ⇌ [TiCl₂(H₂O)₄]⁺ + H₂O.", "ωB97M-V": -1.5, "PBE0-D3(BJ)": -0.1, "r²SCAN-D4": -0.2}], "agreement": {"margin": 0.5, "all methods": {"on_each_member's_sign": {"agree": 1, "disagree": 0, "too_close_to_tell": 1}, "on_each_pair's_order": {"agree": 0, "disagree": 0, "too_close_to_tell": 1}}, "PBE0-D3(BJ) against ωB97M-V": {"on_each_member's_sign": {"agree": 1, "disagree": 0, "too_close_to_tell": 1}, "on_each_pair's_order": {"agree": 0, "disagree": 0, "too_close_to_tell": 1}, "mean_difference": 0.05, "mean_absolute_difference_as_percent_of_the_mean_size": 79.4, "mean_absolute_difference_in_changes_between_members_as_percent_of_their_mean_size": null}, "r²SCAN-D4 against ωB97M-V": {"on_each_member's_sign": {"agree": 1, "disagree": 0, "too_close_to_tell": 1}, "on_each_pair's_order": {"agree": 0, "disagree": 0, "too_close_to_tell": 1}, "mean_difference": 0.1, "mean_absolute_difference_as_percent_of_the_mean_size": 70.6, "mean_absolute_difference_in_changes_between_members_as_percent_of_their_mean_size": null}}}, {"quantity": "log₁₀ K of binding, with no outer waters", "methods_and_checks": ["Single points in def2-TZVPD and SMD water, with any CCSD(T) in a local approximation (DLPNO) and near its basis limit, on B3LYP-D4's structures and vibrations of the lowest forms that a learned potential proposed, at 25 °C. Each species' form was chosen by ωB97M-V, allowing for outer waters, and so needn't be its lowest without them, or in another method. Against 553 binding constants that were measured, or follow from measured constants, ωB97M-V's values with no outer waters were 9.3 powers of ten off on average (185% of their mean size), with a mean error of +9.3. The other methods' average misses were: PBE0-D3(BJ) 10.0, r²SCAN-D4 10.1, LC-ωPBE-D3(BJ) 10.4, CCSD(T) 9.1 (on 188). Between like-charged cases that differ only in the ion or the ligand, the 2741 changes were off by 121% of their measured mean size, and 93% of the 1754 of a power of ten or more had the right sign. Within one oxidation state, the 2708 changes were off by 120% of their measured mean size, and 93% of the 1736 of a power of ten or more had the right sign. The check of ωB97M-V, whose marks were 2 powers of ten, 50% and 85%, was missed."], "members": [{"member": "n = 1", "note": "[Ti(H₂O)₆]³⁺ + Cl⁻ ⇌ [TiCl(H₂O)₅]²⁺ + H₂O.", "ωB97M-V": 11.1, "PBE0-D3(BJ)": 12.3, "r²SCAN-D4": 12.7, "LC-ωPBE-D3(BJ)": 11.6}, {"member": "n = 2", "note": "[TiCl(H₂O)₅]²⁺ + Cl⁻ ⇌ [TiCl₂(H₂O)₄]⁺ + H₂O.", "ωB97M-V": 7.0, "PBE0-D3(BJ)": 7.7, "r²SCAN-D4": 7.9, "LC-ωPBE-D3(BJ)": 7.5}], "agreement": {"margin": 0.5, "all methods": {"on_each_member's_sign": {"agree": 2, "disagree": 0}, "on_each_pair's_order": {"agree": 1, "disagree": 0}}, "PBE0-D3(BJ) against ωB97M-V": {"on_each_member's_sign": {"agree": 2, "disagree": 0}, "on_each_pair's_order": {"agree": 1, "disagree": 0}, "mean_difference": 0.95, "mean_absolute_difference_as_percent_of_the_mean_size": 10.5, "mean_absolute_difference_in_changes_between_members_as_percent_of_their_mean_size": 12.2}, "r²SCAN-D4 against ωB97M-V": {"on_each_member's_sign": {"agree": 2, "disagree": 0}, "on_each_pair's_order": {"agree": 1, "disagree": 0}, "mean_difference": 1.25, "mean_absolute_difference_as_percent_of_the_mean_size": 13.8, "mean_absolute_difference_in_changes_between_members_as_percent_of_their_mean_size": 17.1}, "LC-ωPBE-D3(BJ) against ωB97M-V": {"on_each_member's_sign": {"agree": 2, "disagree": 0}, "on_each_pair's_order": {"agree": 1, "disagree": 0}, "mean_difference": 0.5, "mean_absolute_difference_as_percent_of_the_mean_size": 5.5, "mean_absolute_difference_in_changes_between_members_as_percent_of_their_mean_size": 0.0}}}, {"quantity": "the product's shortest bond from the centre to that ligand, in Å", "methods_and_checks": ["B3LYP-D4 in C-PCM water, with no outer waters. Each species' form was chosen by ωB97M-V, allowing for outer waters, and so needn't be its lowest without them, or in another method."], "members": [{"member": "n = 1", "note": "In [TiCl(H₂O)₅]²⁺.", "B3LYP-D4": 2.303}, {"member": "n = 2", "note": "In [TiCl₂(H₂O)₄]⁺.", "B3LYP-D4": 2.312}]}]}